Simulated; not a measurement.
{"formula": "TcOF4", "space_group": "P6_3/m", "property": "electric field gradients and quadrupole couplings", "method": {"name": "r²SCAN+rVV10", "program": "dft", "known_error": "In our tests on 74 crystals, none a known magnet or with a U, 83 quadrupole couplings lay typically 10% from the measured ones, but small ones can be far off, and in four salts with nearly degenerate d orbitals Fe's Mössbauer splittings were mostly 1.6 to 3 times too large."}, "notes": ["The gradients are for atoms at rest. Vzz is the tensor's principal value of largest size. A coupling is the size of eQVzz/h, for the isotope's tabulated quadrupole moment Q (Stone, IAEA, INDC(NDS)-0833, 2021). A site's number counts its element's sites in the structure's order.", "The gradients are those of the magnetic state, whose order, uneven filling of the orbitals or slight distortion can give a site a gradient or an asymmetry that the structure's symmetry forbids. Where it makes a site's atoms differ, the largest is given. An NQR line leaves out the hyperfine field of that order, which would split it.", "The remaining notes are on the crystal's structure and ground state.", "A real form can lie above another if it is made at high pressure or temperature. DFT can also misrank two forms, as r²SCAN puts rutile above anatase, and hcp Co above bcc.", "Another structure of this formula may hold other molecules, as an isomer does, and then isn't a form of the same compound.", "Without a U, the gap in r²SCAN+rVV10 of a compound with moments on an open d shell can be several times too narrow.", "r²SCAN+rVV10 can choose the wrong magnetic order, or give one to a crystal that really has none."], "caution": "The crystal's structure or ground state is in some doubt; see the notes after the results.", "structure": {"cell": {"a": 8.88, "c": 7.802}, "sites": [["Tc", "6h", 0.0577, 0.3976, 0.25], ["O", "6h", 0.4752, 0.1493, 0.25], ["F", "6h", 0.0767, 0.2022, 0.25], ["F", "6h", 0.1501, 0.6431, 0.25], ["F", "12i", 0.1128, 0.4205, 0.0191]], "relaxed_in": "r²SCAN+rVV10", "starting_structure": "a measured one from the Crystallography Open Database"}, "values": {"sites": {"Tc": {"Vzz_1e21_V_per_m2": 27.8, "asymmetry": 0.2, "isotope": "99Tc", "quadrupole_coupling_size_MHz": 86.6, "highest_NQR_line_MHz": 14.4}, "O": {"Vzz_1e21_V_per_m2": -2.15, "asymmetry": 0.49, "Vzz_axis": "at right angles to c (towards a neighbouring Tc)", "isotope": "17O", "quadrupole_coupling_size_MHz": 1.33, "highest_NQR_line_MHz": 0.383}, "F1": {"Vzz_1e21_V_per_m2": 13.2, "asymmetry": 0.44}, "F2": {"Vzz_1e21_V_per_m2": 14.8, "asymmetry": 0.33}, "F3": {"Vzz_1e21_V_per_m2": 12.8, "asymmetry": 0.33}}}, "ground_state": {"method": "r²SCAN+rVV10", "program": "dft", "energy_above_hull_meV_per_atom": 13, "magnetic_order": "antiferromagnetic", "kind_of_order_is_decided_in_this_method": false}, "notes_on_the_results": {"notes": ["By Löwdin's projections, O's p orbital along the axis of Vzz holds 1.44 electrons, and the two across it 1.44 each on average. These counts move charge from anions to cations, so they compare only between sites with like neighbours, and to about 0.03 electron. In our tests an imbalance of under 0.2 electron followed the gradient poorly.", "The remaining notes are on the crystal's structure and ground state.", "The crystal lies 13 meV per atom above another structure of this formula, one built by analogy with a form of ReOF₄, in space group C2/c.", "The magnetic order is undecided, since the lowest states are too close to rank with confidence."]}, "run_times": {"this_property": ["r²SCAN+rVV10 single point with electric field gradients (36 atoms, 5×5×5 k-mesh, spin-polarised): 1.9 min on 16 vCPUs (Intel Xeon).", "r²SCAN+rVV10 single point (36 atoms, 5×5×5 k-mesh, spin-polarised): 55 s on 16 vCPUs (AMD EPYC).", "Together these used 45 vCPU-minutes."]}}